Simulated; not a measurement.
{"material": "PtTe on AlN(0001)", "family": "contacts to nitride semiconductors", "design": {"semiconductor": "AlN", "face": "(0001)", "contact": "PtTe"}, "name": "PtTe on AlN(0001)", "semiconductor": "AlN", "semiconductor_face": "(0001)", "contact": "PtTe", "contact_structure": "relaxed from COD 8104022", "contact_space_group": "R-3m", "spin": "none, so any magnetic order is left out", "terminating_element": null, "segregated_element": null, "method": "Periodic cells of alternating semiconductor and contact, each with two interfaces and its own orientation of the contact, which takes the strain. The learned potential PET-MAD chose each cell's endings and arrangement. Our DFT code then relaxed all but the semiconductor's middle in r²SCAN (PAW, 480 eV). A barrier joins r²SCAN's Fermi level to the bulk's HSE06 band edges through the electrostatic potential in that middle, with spin–orbit coupling in the valence edge. It is the named face's, and the interface energy is the mean of that face's and the opposite one's. The interface energy is against the bulk semiconductor and the strained contact, whose strain energy is the learned potential's, at the chemical potentials given, which are in the middle of any range that is left free, and against the pure element for any added atoms. That with no reservoir has each cell at the potentials that favour it least, of those that the two crystals allow. A relaxation has settled once its forces are under 0.12 eV/Å and the next step promises under 0.03 eV, or once they are under 0.35 eV/Å and two steps have gained under 0.03 eV.", "check_against_measurements": {"summary": "This method failed its comparison with measurements on such contacts. Against published electron barriers of 13 contacts on GaN and AlN, it was 1.16 eV off (root mean square), though studies of n-type and p-type layers differ by more than that among themselves. Within one study, the difference between two contacts was 1.00 eV off, which is worse than the 0.42 eV of predicting none. AlGaN₂, BN, most compounds and interface energies are unchecked. That comparison came before the search was made to favour stoichiometric faces, and a rerun of most of its cases was still worse than predicting none. The calculated gaps of GaN and AlN are 3.15 and 5.61 eV, against a measured 3.43 (Liu et al., MRS Proceedings) and 6.02 (Physical Review B 82, 075208, 2010). So these values are this method's, and aren't known to be a real contact's.", "properties": {}}, "notes": ["with one cell, the barrier is that of the arrangement found, and another search could give a different one", "on this polar face the barrier is rough, as the potential's slope in the semiconductor's middle is followed in a straight line to the face", "every interface is clean and at 0 K; the search lets the outer 3 to 4 Å of each crystal mix, which for a reactive metal can take up most or all of the contact, as that may be only 11 Å thick", "the search is short and can miss the lowest arrangement, and the barriers have no image lowering or band bending", "the k-mesh is shifted to leave out the zone's centre, so states at a band's very edge aren't sampled; a negative barrier means that the Fermi level lies in the band, and its size is rough", "VASP supplied the band edges' small steps from the k-mesh to the true extrema, and the spin–orbit shift", "in choosing the cells, any more or less N than a stoichiometric face has was priced at whichever end of the semiconductor's range of chemical potentials favours it least", "the search could add or remove outer atoms, so the element that meets the contact needn't be the one that usually ends this face"], "electron_barrier_eV": 2.82, "hole_barrier_eV": 2.79, "hse06_band_gap_eV": 5.61, "interface_energy_J_per_m2": 1.78, "interface_energy_with_no_reservoir_J_per_m2": 1.78, "values_are": "means over the cells", "cells_without_a_result": 0, "barrier_standard_error_eV": 0.27, "barrier_standard_error_is": "from the 0.27 eV by which such a contact's cells usually scatter", "chemical_potentials_against_the_elements_eV": {"Al": -1.63, "N": -1.63, "Pt": -0.38, "Te": -0.38}, "cells": [{"contact_face": "(0001)", "contact_strains_percent": [3.3, 3.3], "area_angstrom2": 58.5, "formula": "Al63N63Pt16Te16", "electron_barrier_eV": 2.82, "hole_barrier_eV": 2.79, "interface_energy_J_per_m2": 1.78, "rough_electron_barrier_at_the_opposite_face_eV": 3.64, "k_mesh": [4, 4, 1], "largest_force_eV_per_angstrom": 0.109, "relaxation_settled": true, "thickest_mixed_layer_angstrom": 0.0, "contact_atoms": 32, "contact_atoms_over_3.6_angstrom_from_the_semiconductors": 18, "structure_from_the_learned_potential": {"lattice_angstrom": [[-1.553, 8.069, 0.0], [-6.212, -5.38, 0.0], [0.039, 2.455, 37.019]], "species": ["Te", "Te", "Pt", "Te", "Te", "Pt", "Pt", "Pt", "Pt", "N", "N", "N", "N", "N", "N", "N", "Al", "Al", "Al", "Al", "Al", "Al", "Al", "N", "N", "N", "N", "N", "N", "N", "Al", "Al", "Al", "Al", "Al", "Al", "Al", "N", "N", "N", "N", "N", "N", "N", "Al", "Al", "Al", "Al", "Al", "Al", "Al", "N", "N", "N", "N", "N", "N", "N", "Al", "Al", "Al", "Al", "Al", "Al", "Al", "N", "N", "N", "N", "N", "N", "N", "Al", "Al", "Al", "Al", "Al", "Al", "Al", "N", "N", "N", "N", "N", "N", "N", "Al", "Al", "Al", "Al", "Al", "Al", "Al", "N", "N", "N", "N", "N", "N", "N", "Al", "Al", "Al", "Al", "Al", "Al", "Al", "N", "N", "N", "N", "N", "N", "N", "Al", "Al", "Al", "Al", "Al", "Al", "Al", "N", "N", "N", "N", "N", "N", "N", "Al", "Al", "Al", "Al", "Al", "Al", "Al", "Pt", "Pt", "Te", "Te", "Pt", "Te", "Te", "Te", "Te", "Te", "Te", "Pt", "Pt", "Pt", "Pt", "Pt", "Pt", "Pt", "Pt", "Te", "Te", "Te", "Te"], "cartesian_positions_angstrom": [[-4.543, -0.867, -14.276], [-1.681, 6.169, -14.263], [-6.19, 0.007, -12.404], [-1.385, 1.965, -12.378], [-4.784, 3.4, -12.358], [-3.173, -0.068, -12.243], [-1.593, 7.784, -12.232], [-4.689, -2.469, -12.233], [-3.054, 5.407, -12.224], [-1.542, 2.609, -10.332], [-4.67, 2.764, -10.304], [-6.2, -0.004, -10.262], [-3.094, 0.01, -10.138], [-7.76, 2.688, -10.134], [-3.131, 5.358, -10.123], [-4.68, -2.7, -10.119], [-1.544, 4.467, -9.763], [-6.216, 1.781, -9.711], [-3.128, 1.792, -9.692], [-4.66, -0.895, -9.675], [-1.549, -0.902, -9.645], [-6.193, -3.612, -9.613], [-4.679, 4.524, -9.576], [-1.543, 4.46, -7.823], [-3.116, 1.816, -7.794], [-6.192, 1.789, -7.793], [-4.66, -0.892, -7.759], [-1.549, -0.901, -7.738], [-6.223, -3.587, -7.733], [-4.668, 4.476, -7.711], [-6.214, -0.007, -7.192], [-3.107, 0.004, -7.184], [-3.09, 5.37, -7.18], [-7.756, 2.679, -7.173], [-1.56, 2.695, -7.167], [-4.668, -2.677, -7.152], [-4.664, 2.683, -7.151], [-4.662, -2.687, -5.259], [-6.218, -0.001, -5.283], [-3.106, 0.006, -5.278], [-4.66, 2.683, -5.262], [0.006, -0.004, -5.272], [-1.558, 2.69, -5.271], [-3.098, 5.373, -5.275], [-6.213, -3.589, -4.681], [-1.552, 4.482, -4.677], [-4.66, -0.892, -4.683], [-6.214, 1.788, -4.677], [-1.553, -0.899, -4.688], [-3.107, 1.791, -4.674], [-4.658, 4.484, -4.682], [-6.212, -3.586, -2.781], [-1.553, 4.483, -2.781], [-4.659, -0.897, -2.781], [-6.212, 1.793, -2.781], [-1.553, -0.897, -2.781], [-3.106, 1.793, -2.781], [-4.659, 4.483, -2.781], [-4.659, -2.69, -2.193], [-6.212, 0.0, -2.193], [-3.106, 0.0, -2.193], [-4.659, 2.69, -2.193], [0.0, 0.0, -2.193], [-1.553, 2.69, -2.193], [-3.106, 5.38, -2.193], [-4.659, -2.69, -0.294], [-6.212, 0.0, -0.294], [-3.106, 0.0, -0.294], [-4.659, 2.69, -0.294], [0.0, 0.0, -0.294], [-1.553, 2.69, -0.294], [-3.106, 5.38, -0.294], [-6.212, -3.586, 0.294], [-1.553, 4.483, 0.294], [-4.659, -0.897, 0.294], [-6.212, 1.793, 0.294], [-1.553, -0.897, 0.294], [-3.106, 1.793, 0.294], [-4.659, 4.483, 0.294], [-6.212, -3.586, 2.193], [-1.553, 4.483, 2.193], [-4.659, -0.897, 2.193], [-6.212, 1.793, 2.193], [-1.553, -0.897, 2.193], [-3.106, 1.793, 2.193], [-4.659, 4.483, 2.193], [-4.659, -2.69, 2.781], [-6.212, 0.0, 2.781], [-3.106, 0.0, 2.781], [-4.659, 2.69, 2.781], [0.0, 0.0, 2.781], [-1.553, 2.69, 2.781], [-3.106, 5.38, 2.781], [-4.658, -2.689, 4.69], [-6.212, 0.002, 4.687], [-3.103, -0.001, 4.695], [-4.66, 2.689, 4.689], [-0.001, -0.001, 4.686], [-1.553, 2.69, 4.687], [-3.108, 5.381, 4.689], [-6.211, -3.589, 5.26], [-1.554, 4.486, 5.257], [-4.662, -0.895, 5.263], [-6.216, 1.795, 5.266], [-1.547, -0.897, 5.272], [-3.106, 1.795, 5.262], [-4.659, 4.481, 5.264], [-1.556, 4.489, 7.16], [-6.207, -3.587, 7.166], [-3.104, 1.797, 7.175], [-4.663, -0.89, 7.178], [-4.66, 4.474, 7.179], [-6.22, 1.798, 7.177], [-1.541, -0.898, 7.196], [-3.101, 0.002, 7.723], [-1.541, 2.7, 7.726], [-4.66, -2.689, 7.733], [-6.227, 0.008, 7.744], [-3.108, 5.368, 7.745], [-4.666, 2.677, 7.745], [-6.202, -5.364, 7.776], [-1.536, 2.712, 9.624], [-4.645, -2.672, 9.65], [-3.095, 0.004, 9.65], [-6.235, 0.002, 9.658], [-3.134, 5.354, 9.675], [-4.664, 2.646, 9.676], [-6.206, -5.342, 9.721], [-3.07, 1.801, 10.165], [-4.664, -0.876, 10.172], [-1.552, -0.905, 10.197], [-4.691, 4.439, 10.214], [-1.564, 4.482, 10.29], [-6.207, -3.522, 10.312], [-6.235, 1.774, 10.344], [-6.198, -2.8, 12.731], [-1.816, 4.538, 12.714], [-5.576, 3.848, 12.784], [-2.539, 2.039, 12.816], [-6.488, 1.392, 12.822], [-4.781, -0.595, 12.836], [-1.374, -1.203, 12.854], [-3.546, 4.13, 15.845], [-6.646, 1.41, 15.82], [-2.793, 0.072, 15.913], [-5.927, -2.627, 15.832], [-4.334, 1.89, 16.998], [-1.23, 4.563, 17.009], [-3.577, -2.179, 16.99], [-0.454, 0.512, 16.992], [-2.806, 6.341, 18.435], [-5.897, 3.665, 18.447], [-2.004, 2.318, 18.437], [-5.097, -0.366, 18.441], [-3.567, 4.1, 19.586], [-6.679, 1.417, 19.568], [-2.78, 0.086, 19.602], [-5.887, -2.606, 19.586]]}, "structure_relaxed_in_r2scan": {"lattice_angstrom": [[-1.553, 8.069, 0.0], [-6.212, -5.38, 0.0], [-0.014, 2.366, 36.963]], "species": ["Te", "Te", "Pt", "Te", "Te", "Pt", "Pt", "Pt", "Pt", "N", "N", "N", "N", "N", "N", "N", "Al", "Al", "Al", "Al", "Al", "Al", "Al", "N", "N", "N", "N", "N", "N", "N", "Al", "Al", "Al", "Al", "Al", "Al", "Al", "N", "N", "N", "N", "N", "N", "N", "Al", "Al", "Al", "Al", "Al", "Al", "Al", "N", "N", "N", "N", "N", "N", "N", "Al", "Al", "Al", "Al", "Al", "Al", "Al", "N", "N", "N", "N", "N", "N", "N", "Al", "Al", "Al", "Al", "Al", "Al", "Al", "N", "N", "N", "N", "N", "N", "N", "Al", "Al", "Al", "Al", "Al", "Al", "Al", "N", "N", "N", "N", "N", "N", "N", "Al", "Al", "Al", "Al", "Al", "Al", "Al", "N", "N", "N", "N", "N", "N", "N", "Al", "Al", "Al", "Al", "Al", "Al", "Al", "N", "N", "N", "N", "N", "N", "N", "Al", "Al", "Al", "Al", "Al", "Al", "Al", "Pt", "Pt", "Te", "Te", "Pt", "Te", "Te", "Te", "Te", "Te", "Te", "Pt", "Pt", "Pt", "Pt", "Pt", "Pt", "Pt", "Pt", "Te", "Te", "Te", "Te"], "cartesian_positions_angstrom": [[-4.53, -0.824, -14.279], [-1.68, 6.138, -14.27], [-6.199, -0.006, -12.382], [-1.471, 1.944, -12.39], [-4.739, 3.397, -12.369], [-3.237, 0.017, -12.218], [-1.714, 7.72, -12.232], [-4.516, -2.379, -12.22], [-2.98, 5.325, -12.209], [-1.541, 2.603, -10.325], [-4.679, 2.773, -10.299], [-6.206, -0.003, -10.237], [-3.108, 0.014, -10.101], [-7.773, 2.68, -10.13], [-3.125, 5.354, -10.096], [-4.674, -2.687, -10.107], [-1.543, 4.464, -9.754], [-6.224, 1.784, -9.715], [-3.135, 1.797, -9.688], [-4.669, -0.89, -9.656], [-1.558, -0.906, -9.639], [-6.192, -3.614, -9.632], [-4.68, 4.529, -9.575], [-1.54, 4.457, -7.802], [-3.116, 1.821, -7.779], [-6.193, 1.792, -7.783], [-4.662, -0.891, -7.738], [-1.553, -0.904, -7.724], [-6.224, -3.587, -7.736], [-4.67, 4.474, -7.7], [-6.215, -0.004, -7.19], [-3.107, 0.007, -7.186], [-3.091, 5.366, -7.183], [-7.759, 2.68, -7.182], [-1.558, 2.692, -7.166], [-4.671, -2.68, -7.158], [-4.666, 2.685, -7.15], [-4.662, -2.687, -5.257], [-6.219, 0.001, -5.277], [-3.106, 0.006, -5.273], [-4.66, 2.683, -5.255], [0.006, -0.002, -5.271], [-1.557, 2.689, -5.265], [-3.099, 5.373, -5.271], [-6.212, -3.589, -4.685], [-1.553, 4.482, -4.682], [-4.66, -0.891, -4.69], [-6.215, 1.789, -4.681], [-1.552, -0.898, -4.696], [-3.106, 1.791, -4.678], [-4.658, 4.483, -4.688], [-6.212, -3.586, -2.781], [-1.553, 4.483, -2.781], [-4.659, -0.897, -2.781], [-6.212, 1.793, -2.781], [-1.553, -0.897, -2.781], [-3.106, 1.793, -2.781], [-4.659, 4.483, -2.781], [-4.659, -2.69, -2.193], [-6.212, 0.0, -2.193], [-3.106, 0.0, -2.193], [-4.659, 2.69, -2.193], [0.0, 0.0, -2.193], [-1.553, 2.69, -2.193], [-3.106, 5.38, -2.193], [-4.659, -2.69, -0.294], [-6.212, 0.0, -0.294], [-3.106, 0.0, -0.294], [-4.659, 2.69, -0.294], [0.0, 0.0, -0.294], [-1.553, 2.69, -0.294], [-3.106, 5.38, -0.294], [-6.212, -3.586, 0.294], [-1.553, 4.483, 0.294], [-4.659, -0.897, 0.294], [-6.212, 1.793, 0.294], [-1.553, -0.897, 0.294], [-3.106, 1.793, 0.294], [-4.659, 4.483, 0.294], [-6.212, -3.586, 2.193], [-1.553, 4.483, 2.193], [-4.659, -0.897, 2.193], [-6.212, 1.793, 2.193], [-1.553, -0.897, 2.193], [-3.106, 1.793, 2.193], [-4.659, 4.483, 2.193], [-4.659, -2.69, 2.781], [-6.212, 0.0, 2.781], [-3.106, 0.0, 2.781], [-4.659, 2.69, 2.781], [0.0, 0.0, 2.781], [-1.553, 2.69, 2.781], [-3.106, 5.38, 2.781], [-4.656, -2.686, 4.682], [-6.21, 0.006, 4.682], [-3.101, 0.002, 4.686], [-4.658, 2.692, 4.682], [0.0, 0.002, 4.68], [-1.551, 2.693, 4.681], [-3.108, 5.385, 4.683], [-6.209, -3.586, 5.266], [-1.553, 4.489, 5.262], [-4.658, -0.891, 5.269], [-6.213, 1.8, 5.272], [-1.546, -0.893, 5.278], [-3.105, 1.797, 5.267], [-4.658, 4.484, 5.27], [-1.555, 4.494, 7.155], [-6.203, -3.582, 7.161], [-3.101, 1.8, 7.169], [-4.657, -0.884, 7.174], [-4.66, 4.479, 7.172], [-6.217, 1.806, 7.173], [-1.54, -0.89, 7.19], [-3.097, 0.009, 7.749], [-1.537, 2.703, 7.739], [-4.657, -2.683, 7.751], [-6.223, 0.015, 7.753], [-3.108, 5.374, 7.758], [-4.66, 2.683, 7.764], [-6.2, -5.357, 7.795], [-1.529, 2.714, 9.617], [-4.643, -2.664, 9.649], [-3.09, 0.013, 9.664], [-6.232, 0.013, 9.644], [-3.132, 5.365, 9.666], [-4.652, 2.659, 9.676], [-6.203, -5.336, 9.716], [-3.059, 1.815, 10.203], [-4.669, -0.867, 10.188], [-1.54, -0.9, 10.222], [-4.688, 4.453, 10.238], [-1.559, 4.485, 10.284], [-6.202, -3.516, 10.347], [-6.224, 1.784, 10.355], [-6.16, -2.812, 12.749], [-1.714, 4.561, 12.694], [-5.531, 3.86, 12.816], [-2.504, 2.083, 12.835], [-6.424, 1.449, 12.807], [-4.798, -0.593, 12.851], [-1.365, -1.236, 12.867], [-3.613, 4.06, 15.917], [-6.689, 1.366, 15.868], [-2.844, 0.002, 15.993], [-5.96, -2.7, 15.875], [-4.387, 1.835, 17.048], [-1.264, 4.506, 17.027], [-3.63, -2.242, 17.055], [-0.49, 0.456, 17.044], [-2.84, 6.31, 18.489], [-5.931, 3.62, 18.525], [-2.038, 2.291, 18.474], [-5.134, -0.396, 18.497], [-3.598, 4.062, 19.649], [-6.721, 1.367, 19.622], [-2.813, 0.054, 19.648], [-5.922, -2.636, 19.626]]}}], "run_times": ["structure search with the learned potential PET-MAD, 2 runs (157 to 158 atoms): 606 to 858 s each on 16 vCPUs (AMD EPYC).", "r²SCAN relaxation in our DFT code (158 atoms): 145 s on 16 vCPUs (AMD EPYC).", "r²SCAN single point in our DFT code (158 atoms): 371 s on 16 vCPUs (AMD EPYC)."]}